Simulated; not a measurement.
{"formula": "Ag2CdSnS4", "space_group": "Pc", "property": "point defect", "of": {"defect": "Ag vacancy", "site": ["Ag", "2a", 0.2629, 0.3293, 0.7515]}, "method": {"name": "DD-RSH-CAM supercell at one k-point, with the atoms held where r²SCAN+rVV10 left them after a search in PBEsol, and corrected for its size", "program": "VASP 6.6.1, with our DFT code for the band gap and the permittivities, and pydefect 0.10.1 for the correction"}, "notes": ["VASP then ran DD-RSH-CAM on four of the defect's structures and on the perfect cell, with the atoms held. Those are the states that were stable in r²SCAN or might become so, and the hybrid hasn't tested any other charge. The valence-band top is the perfect cell's highest level, moved by r²SCAN's step from its k-point to the true top, and the gap of 2.1 eV is DD-RSH-CAM's by our DFT code. These values leave out spin–orbit coupling, which narrows the ground state's gap by 0.02 eV. DD-RSH-CAM's share of exact exchange falls from 100% at short range to 15% at long range, which is the inverse of the crystal's electronic permittivity, and is half way between at 0.4 Å.", "Only the nearest neighbours are listed, so longer bonds may be left out.", "The remaining notes are on the crystal's structure and ground state.", "r²SCAN+rVV10 puts Cu's and Ag's filled d levels too high, so such a compound's gap is typically 0.6 to 1.1 eV too narrow, and can close."], "caution": "Some of these results are doubtful; see the notes after them.", "values": {"host_band_gap_eV": 2.07, "stable_charges": [1, -1], "further_charges_may_be_stable": true, "transition_levels": [{"charges": "+1/-1", "above_valence_band_eV": 0.35, "below_conduction_band_eV": 1.72}]}, "structure": {"cell": {"a": 6.73, "b": 7.037, "c": 10.608, "beta": 129.5}, "sites": [["Ag", "2a", 0, 0.1566, 0], ["Ag", "2a", 0.2629, 0.3293, 0.7515], ["Cd", "2a", 0.7474, 0.324, 0.2448], ["Sn", "2a", 0.4981, 0.1742, 0.4981], ["S", "2a", 0.1353, 0.3306, 0.2552], ["S", "2a", 0.3736, 0.1474, 0.9961], ["S", "2a", 0.6271, 0.3324, 0.7421], ["S", "2a", 0.8579, 0.1781, 0.5]], "relaxed_in": "r²SCAN+rVV10", "starting_structure": "a calculated one from the Open Quantum Materials Database"}, "ground_state": {"method": "r²SCAN+rVV10", "program": "our DFT code", "energy_above_hull_meV_per_atom": 6, "magnetic_order": "none"}, "notes_on_the_results": {"notes": ["Charges from +1 to −1 were calculated, in a supercell of 48 atoms whose images lie 9.7 Å apart. There, at one mean-value k-point, away from Γ, VASP relaxed nine defect structures with PBEsol, and then, with r²SCAN+rVV10, the best at each charge that the defect held. A relaxation stops, often at its first step in the second functional, once it is predicted to gain under 4 meV more in the first or 8 meV in the second, and that gain is counted. One that runs out of steps may have up to 50 meV left. The size correction (after Kumagai and Oba) uses a static permittivity of 9.1 to 9.5 by axis. Of two sites it is on the one that is lowest at a charge of −1, by 0.01 eV in PBEsol. Its other charges were started only there, and on another site its levels may differ.", "As the Fermi level rises through the gap, the defect's charge goes from +1 to −1. (+1/−1) lies 0.35 eV above the valence-band top and 1.72 eV below the conduction-band bottom. It takes more than one electron at once (negative U), and there the charge 0 lies 0.25 eV higher by a hydrogen-like estimate.", "Counting from the valence-band top, the study from r²SCAN+rVV10's energies, in HSE06's gap of 1.6 eV, has (0/−1) shallow, about 0.1 eV from the valence-band top by a hydrogen-like model.", "At a charge of −1, its 4 nearest S (at first 2.52 to 2.55 Å away) move about 0.2 Å inwards. At a charge of +1, one S atom nearby moves 1.1 Å towards the site, and then has 1 S at 2.08 Å, while one other S atom moves 0.9 Å towards the site.", "A charge of 0 came out stable in r²SCAN, and here its energy is only an estimate, so the level that skips it may be false."], "on_the_method": {"known_error": "This sort of defect wasn't checked systematically, but donors' levels deeper than 0.1 eV were 0.4 eV from measured ones on average, and anion vacancies' 0.2 eV."}}, "run_times": {"this_property": ["Our DFT code, r²SCAN DFPT permittivity and Born charges with their ground state (16 atoms, 72 k-points, 294-point k-mesh for the density and further k-points of its own for the field's response): 6.6 min on 16 vCPUs (AMD EPYC).", "Our DFT code, RPA@r²SCAN dielectric matrix at one q-point with its ground state (16 atoms, 2 k-points, 1,617 empty bands, 150 eV screening cutoff): 60 s on 16 vCPUs (AMD EPYC).", "Our DFT code, DD-RSH-CAM single point (16 atoms, 54 k-points): 3.0 min on 32 vCPUs (AMD EPYC).", "Our DFT code, r²SCAN single point (16 atoms, 36 k-points): 19 s on 4 vCPUs (AMD EPYC).", "Our DFT code, r²SCAN single point (16 atoms, 96 k-points): 12 s on 16 vCPUs (AMD EPYC).", "Our DFT code, r²SCAN single point with band energies (16 atoms, 72 k-points, bands at 127 k-points): 30 s on 16 vCPUs (AMD EPYC).", "Our DFT code, r²SCAN single point with band energies, 2 runs (16 atoms): 30 s (54 k-points, bands at 4 k-points) and 36 s (72 k-points, bands at 5 k-points) on 4 vCPUs (AMD EPYC).", "Our DFT code, HSE06 single point (16 atoms, 54 k-points): 2.7 min on 32 vCPUs (AMD EPYC).", "Our DFT code, r²SCAN DFPT Γ-point phonons, permittivity and Born charges with their ground state (16 atoms, 72 k-points, 294-point k-mesh for the density and further k-points of its own for the field's response): 7.8 min on 16 vCPUs (AMD EPYC).", "pydefect, finite-size charge corrections, 11 runs: 2 to 3 s each on 4 vCPUs (AMD EPYC), summing to 23 s.", "Its runs, timed or not, include those on the perfect crystal, and the semilocal search for the defect's structures."]}}